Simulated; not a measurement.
{"formula": "Y2FeB10", "space_group": "Pbam", "property": "plasma frequency and Fermi velocity", "method": {"name": "r²SCAN", "program": "The DFT code and BoltzTraP2 26.3.1", "known_error": "In our tests on 28 metals, its plasma frequencies missed the measured ones by 13% in the median and were mostly too high, most of all in the magnets Fe and FeSn, at 1.7 and 2.6 times the measured."}, "notes": ["BoltzTraP2 interpolated the bands from 972 irreducible k-points. The sums over the Fermi surface are at 300 K, without spin–orbit coupling. The plasma frequency is Drude's, unscreened. All electrons are taken to have one mean free path λ, which isn't calculated. Correlations that make electrons heavier are left out.", "The remaining notes are on the crystal's structure and ground state.", "r²SCAN puts the magnetic metals Cr, Fe and Co too low in energy beside many of their compounds, so one that has been made can seem unstable, most of all where that element is among its competing phases."], "values": {"plasma_frequency_eV": 2.46, "rms_fermi_velocity_1e5_m_per_s": 4.24, "resistivity_times_mean_free_path_1e-16_ohm_m2": 35.9, "lowest_plasma_frequency_eV": 1.89, "highest_plasma_frequency_eV": 3.05, "resistivity_times_mean_free_path_along_best_axis_1e-16_ohm_m2": 23.9, "resistivity_times_mean_free_path_along_worst_axis_1e-16_ohm_m2": 63.5}, "structure": {"cell": {"a": 5.566, "b": 11.073, "c": 4.141}, "sites": [["Y", "4g", 0.2153, 0.3711, 0], ["Fe", "2b", 0, 0, 0.5], ["B", "4h", 0.0317, 0.1855, 0.5], ["B", "4h", 0.1289, 0.5391, 0.5], ["B", "4h", 0.1561, 0.6982, 0.5], ["B", "8i", 0.2037, 0.1132, 0.2014]], "relaxed_in": "r²SCAN", "starting_structure": "a calculated one from the Alexandria database"}, "ground_state": {"method": "r²SCAN", "program": "dft", "energy_above_hull_meV_per_atom": 18, "magnetic_order": "none"}, "notes_on_the_results": {"notes": ["The plasma frequency is 3.05 eV along c, 2.31 along a and 1.89 along b, with a root mean square of 2.46. On their own k-mesh, these sums have 0.13 states per eV and atom at the Fermi level.", "The resistivity times λ is 23.9 × 10⁻¹⁶ Ω m² along c, 38.4 along a and 63.5 along b, with a harmonic mean of 35.9."]}, "run_times": {"this_property": ["r²SCAN single point with band energies, 7 runs (26 atoms, 180 k-points): from 10 s (bands at 64 k-points) to 44 s (bands at 972 k-points) on 16 vCPUs (AMD EPYC), summing to 2.6 min.", "BoltzTraP2, band interpolation and Boltzmann transport, 4 runs (26 atoms): from 2 s (6 bands, 150 irreducible k-points) to 6 s (8 bands, 972 irreducible k-points) on 4 vCPUs (AMD EPYC), summing to 14 s.", "Together these used 42 vCPU-minutes."]}}